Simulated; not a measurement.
{"formula": "Rb3USb3Se8", "space_group": "R-3m", "property": "Bader charges", "method": {"name": "r²SCAN+rVV10, with Bader's analysis of the density", "program": "our DFT code", "known_error": "In our tests on over 100 crystals, our DFT code's and VASP's mean charges of an element differed by 0.01 e in the median, and by about 0.3 e at most, in perchlorates, where our DFT code's match a calculation with all the electrons."}, "notes": ["Sites are numbered by element in the order of the structure's list, and are given only where an element's atoms differ by 0.05 e or more.", "A Bader charge is not an oxidation state: in a salt it's usually smaller, and in an alloy it also counts how the atoms share the space.", "Our own script averages the atoms' charges, and gives any maximum of the density on a bond between two like atoms of a non-metal or metalloid to those atoms.", "The values leave out spin–orbit coupling.", "The remaining notes are on the crystal's structure and ground state.", "A partly filled 5f shell has several states in r²SCAN, and a calculation can end in one that is up to 0.1 eV per atom above the lowest, with another gap and another ranking of the magnetic orders.", "The ground state's moments on uranium are the spins alone, without the orbital moments that spin–orbit coupling brings. The real moments on uranium, and their order, may be quite different, or they may vanish.", "r²SCAN puts the filled 5f levels of uranium too high and the empty ones too low, so the real gap may be much wider than r²SCAN's.", "With spin–orbit coupling a gap in r²SCAN+rVV10 is usually too narrow, so it needn't be nearer the real one than the gap without.", "r²SCAN+rVV10 can choose the wrong magnetic order, or give one to a crystal that really has none."], "caution": "The crystal's structure or ground state is in some doubt; see the notes after the results.", "values": {"mean_charges_e": {"Rb": 0.8, "U": 1.96, "Sb": 1.09, "Se": -0.95}, "charges_of_unlike_sites_e": {"Se1": -0.92, "Se2": -0.96}, "mean_basin_volumes_Å3": {"Rb": 29.1, "U": 21.0, "Sb": 22.4, "Se": 36.6}}, "structure": {"cell": {"a": 8.349, "c": 24.1}, "sites": [["Rb", "9d", 0.5, 0, 0.5], ["U", "3a", 0, 0, 0], ["Sb", "9e", 0.5, 0, 0], ["Se", "6c", 0, 0, 0.2667], ["Se", "18h", 0.1649, 0.8351, 0.0648]], "relaxed_in": "r²SCAN+rVV10", "starting_structure": "a calculated one from the Alexandria database"}, "ground_state": {"method": "r²SCAN+rVV10", "program": "our DFT code", "energy_above_hull_meV_per_atom": 27, "magnetic_order": "antiferromagnetic"}, "notes_on_the_results": {"notes": ["The basins leave out 3% of the cell, where the density is under 0.001 electrons per bohr³.", "The remaining notes are on the crystal's structure and ground state.", "In its magnetic order, a distortion shifts atoms by up to 0.02 Å, which is averaged out in the structure that is given.", "The ground state's band edges weren't searched for again with spin–orbit coupling, so its gap with that may be too wide."]}, "run_times": {"this_property": ["Our DFT code, r²SCAN+rVV10 single point with Bader charges (30 atoms, 48 k-points, spin-polarised): 48 min on 16 vCPUs (Intel Xeon)."]}}